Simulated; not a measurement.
{"formula": "Ac(NO3)(OH)2", "space_group": "P2_1", "property": "electric field gradients and quadrupole couplings", "method": {"name": "r²SCAN+rVV10", "program": "dft", "known_error": "In our tests on 74 crystals, 83 quadrupole couplings of various elements lay typically 10% from the measured ones, and within 25% four times in five, though small ones can be far off."}, "notes": ["The gradients are for atoms at rest. Vzz is the tensor's principal value of largest size. A coupling is the size of eQVzz/h, for the isotope's tabulated quadrupole moment Q (Stone, IAEA, INDC(NDS)-0833, 2021). A site's number counts its element's sites in the structure's order.", "We haven't compared a gradient at Ac with measurement, so the known error doesn't cover it.", "Our tests had no ²H, and no ¹⁴N in a molecule. Where water or a CH₃, NH₃ or NH₄ group turns, a measured coupling is an average, and can be far smaller.", "The values leave out spin–orbit coupling.", "The remaining notes are on the crystal's structure and ground state.", "The gap in r²SCAN+rVV10 is typically 20 to 30% too narrow, by our tests."], "caution": "Some of these results are doubtful; see the notes after them.", "values": {"sites": {"Ac": {"Vzz_1e21_V_per_m2": 26.7, "asymmetry": 0.53}, "N": {"Vzz_1e21_V_per_m2": -0.46, "asymmetry": 0.99, "isotope": "14N", "quadrupole_coupling_size_MHz": 0.228, "highest_NQR_line_MHz": 0.227}, "H1": {"Vzz_1e21_V_per_m2": 4.22, "asymmetry": 0.01, "isotope": "2H", "quadrupole_coupling_size_MHz": 0.292, "highest_NQR_line_MHz": 0.219}, "H2": {"Vzz_1e21_V_per_m2": 4.19, "asymmetry": 0.01, "isotope": "2H", "quadrupole_coupling_size_MHz": 0.29, "highest_NQR_line_MHz": 0.218}, "O1": {"Vzz_1e21_V_per_m2": 11.8, "asymmetry": 0.04, "isotope": "17O", "quadrupole_coupling_size_MHz": 7.29, "highest_NQR_line_MHz": 2.19}, "O2": {"Vzz_1e21_V_per_m2": 21.3, "asymmetry": 0.73, "isotope": "17O", "quadrupole_coupling_size_MHz": 13.2, "highest_NQR_line_MHz": 3.64}, "O3": {"Vzz_1e21_V_per_m2": 20.6, "asymmetry": 0.98, "isotope": "17O", "quadrupole_coupling_size_MHz": 12.8, "highest_NQR_line_MHz": 3.39}, "O4": {"Vzz_1e21_V_per_m2": 21.9, "asymmetry": 0.72, "isotope": "17O", "quadrupole_coupling_size_MHz": 13.6, "highest_NQR_line_MHz": 3.76}, "O5": {"Vzz_1e21_V_per_m2": 12.0, "asymmetry": 0.03, "isotope": "17O", "quadrupole_coupling_size_MHz": 7.4, "highest_NQR_line_MHz": 2.22}}}, "structure": {"cell": {"a": 6.366, "b": 4.165, "c": 7.88, "beta": 104.79}, "sites": [["Ac", "2a", 0.2094, 0, 0.3836], ["N", "2a", 0.2698, 0.411, 0.0426], ["H", "2a", 0.149, -0.002, 0.7658], ["H", "2a", 0.3488, 0.4828, 0.6819], ["O", "2a", 0.0493, 0.9997, 0.6502], ["O", "2a", 0.1586, 0.1585, 0.0304], ["O", "2a", 0.2936, 0.5502, 0.9109], ["O", "2a", 0.3562, 0.5186, 0.1947], ["O", "2a", 0.3803, 0.4956, 0.5683]], "relaxed_in": "r²SCAN+rVV10", "starting_structure": "a guess, made by putting other elements into another crystal's structure, and relaxing or resizing it with learned potentials"}, "ground_state": {"method": "r²SCAN+rVV10", "program": "dft", "energy_above_hull_meV_per_atom": 0, "magnetic_order": "none"}, "notes_on_the_results": {"notes": ["By Löwdin's projections, N's p orbital along the axis of Vzz holds 1.13 electrons, and the two across it 0.99 each on average. These counts move charge from anions to cations, so they compare only between sites with like neighbours, and to about 0.03 electron. In our tests an imbalance of under 0.2 electron followed the gradient poorly.", "Where the asymmetry is near 1, Vzz's sign and axis say little."]}, "run_times": {"this_property": ["r²SCAN+rVV10 single point with electric field gradients (18 atoms, 180 k-points): 45 s on 16 vCPUs (Intel Xeon).", "r²SCAN+rVV10 single point (18 atoms, 180 k-points): 38 s on 16 vCPUs (Intel Xeon).", "Together these used 22 vCPU-minutes."]}}